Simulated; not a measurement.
{"formula": "HgCd3S4", "space_group": "P-43m", "property": "Pockels effect", "method": {"name": "r²SCAN perturbation theory for χ⁽²⁾, the Raman tensors and the Born charges, and r²SCAN+rVV10 finite displacements for the vibrations at Γ, in a clamped cell at 0 K and at low optical frequency", "program": "The DFT code, with our own scripts for combining those by Veithen, Gonze and Ghosez's formula", "known_error": "In our tests on three crystals whose gaps in r²SCAN are under 1.5 eV, CdSe's r was 0.9 times the measured one, GaAs's 1.4 times, and CuCl's had the wrong sign."}, "notes": ["r is in Voigt's notation, with x, y and z along a, b and c. Symmetry gives the entries that aren't listed, and all change sign in the inverted crystal.", "Each largest value is over all polarisations of the light and directions of the field. The field's sense, which isn't given, is the one that makes r positive, and its parts' signs follow that.", "A field E changes the refractive index n by −n³rE/2.", "A direction in square brackets is a lattice vector's.", "The tests that give the known error had no compound of Hg.", "The values leave out spin–orbit coupling.", "The remaining notes are on the crystal's structure and ground state.", "Without spin–orbit coupling, a narrow gap in r²SCAN+rVV10 of a compound of Sb, Te, Hg or Tl can be too wide as well as too narrow."], "structure": {"cell": {"a": 5.861}, "sites": [["Hg", "1a", 0, 0, 0], ["Cd", "3c", 0, 0.5, 0.5], ["S", "4e", 0.2518, 0.2518, 0.2518]], "relaxed_in": "r²SCAN+rVV10", "starting_structure": "a calculated one from the Alexandria database"}, "values": {"largest_r_pm_per_V": 6.76, "largest_n3r_pm_per_V": 106, "largest_n3r_over_the_permittivity_along_the_field_pm_per_V": 9.26, "of_the_largest_r": {"light_polarised": "along [111]", "field": "along [111]", "electrons_part_pm_per_V": 3.28, "ions_part_pm_per_V": 3.48, "clamped_permittivity_along_the_field": 11.4, "vibrations_that_give_most": [{"frequency_cm-1": 218, "part_pm_per_V": 1.81, "kinetic_energy": "80% on S and 18% on Cd"}, {"frequency_cm-1": 31, "part_pm_per_V": 1.49, "kinetic_energy": "50% on Hg and 40% on Cd"}]}, "r_pm_per_V": {"r41": -5.85}, "electrons_parts_pm_per_V": {"r41": -2.84}, "ions_parts_pm_per_V": {"r41": -3.01}, "refractive_index": 2.501}, "ground_state": {"method": "r²SCAN+rVV10", "program": "dft", "energy_above_hull_meV_per_atom": 15, "magnetic_order": "none"}, "notes_on_the_results": {"notes": ["The electrons' response keeps r²SCAN's own gap, which is about 1.1 eV on its k-mesh, though a mesh can miss the band edges. The cell is clamped, as above its acoustic resonances, so the part that a piezoelectric strain adds is left out.", "The product n³r is largest for about the same light and field as r.", "The ratio of n³r to the clamped permittivity along the field is largest for about the same light and field as r."]}, "run_times": {"this_property": ["r²SCAN DFPT Raman tensors and χ⁽²⁾ with their ground state (8 atoms, 4×4×4 k-mesh, 8×8×8 k-mesh for the density and further k-points of its own for the field's response): 2.1 min on 16 vCPUs (AMD EPYC).", "r²SCAN+rVV10 finite-difference Γ-point phonons with their ground state (8 atoms, 108 k-points): 24 s on 16 vCPUs (AMD EPYC).", "r²SCAN DFPT permittivity and Born charges with their ground state (8 atoms, 108 k-points, 500-point k-mesh for the density and further k-points of its own for the field's response): 65 s on 4 vCPUs (AMD EPYC).", "Together these used 45 vCPU-minutes."]}}